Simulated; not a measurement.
{"formula": "YBiTe3", "space_group": "R3m", "property": "phonon spectrum", "method": {"name": "harmonic phonons by finite displacements in r²SCAN+rVV10", "program": "The DFT code for the forces and phonopy 4.13 for the dynamical matrices, with our own scripts for the force constants, their interpolation and the sums", "known_error": "In our tests of r²SCAN on insulators without moments, the highest optical frequency at Γ, without any longitudinal shift, was typically 1.3% from the measured one (91 crystals) and the entropy at 298 K 1.2% (62), with nine in ten within about 6 and 4%, but one soft polar mode was 30% too low. Those tests had phonopy's usual interpolation, and not this one, which hasn't been tested against measurement. It's least sure for the softest sound waves, which it can make too stiff or too soft, and so for the displacements, above all in layers, chains or molecules."}, "notes": ["The force constants are from frozen waves at 4 distinct wavevectors, on a superlattice that is at least 8 Å across.", "The LO–TO splitting is from Born charges and ε∞ found by perturbation theory with r²SCAN.", "The optical frequencies at Γ are without the shift of the longitudinal modes.", "The sums over the modes are given whether or not the crystal survives to each temperature, and leave out anharmonicity and thermal expansion.", "An instability between the calculated wavevectors could be missed, as could a weak one to a uniform strain.", "The Debye temperature is that of a Debye spectrum with the same mean frequency, and can lie far from the usual one, which rests on the sound waves.", "Wavevectors q are in the reciprocal axes of the conventional cell.", "The vibrations are calculated without spin–orbit coupling, which can shift them with such heavy atoms.", "The remaining notes are on the crystal's structure and ground state.", "The ground state's two gaps alone don't show whether spin–orbit coupling has inverted the bands.", "Without spin–orbit coupling, the gap in r²SCAN+rVV10 of a compound of Pb, Bi or Po can be far wider than the real one, as it is in PbTe and Bi₂Te₃.", "With spin–orbit coupling a gap in r²SCAN+rVV10 is usually too narrow, unless the bands are inverted, so it needn't be nearer the real one than the gap without."], "caution": "Some of these results are doubtful; see the notes after them.", "values": {"has_imaginary_modes": false, "highest_frequency_cm-1": 194, "optical_frequencies_at_gamma_cm-1": [39, 39, 65, 85, 85, 110, 110, 118, 143, 143, 152, 183], "highest_longitudinal_frequency_at_gamma_cm-1": 194, "frequencies_at_zone_boundary_cm-1": {"q = (0, 0, 3/2)": [17, 17, 32, 39, 39, 62, 83, 83, 110, 110, 122, 143, 143, 152, 194], "q = (1/2, 0, 1/2)": [43, 43, 60, 61, 66, 84, 87, 100, 104, 108, 117, 134, 143, 151, 181], "q = (0, 1/2, 1)": [44, 46, 59, 62, 66, 83, 85, 99, 105, 107, 117, 134, 143, 151, 182]}, "dispersion_cm-1": {"(ζ, 0, 0)": {"ζ = 0": [0, 0, 0, 39, 45, 65, 85, 95, 109, 118, 118, 143, 152, 169, 183], "ζ = 3/8*": [41, 42, 60, 60, 68, 85, 86, 97, 104, 110, 118, 136, 143, 153, 180], "ζ = 3/4*": [34, 39, 53, 54, 65, 74, 84, 98, 105, 113, 122, 141, 143, 162, 176], "ζ = 9/8*": [27, 28, 38, 43, 53, 61, 84, 97, 108, 117, 118, 143, 148, 161, 182], "ζ = 3/2": [44, 46, 59, 62, 66, 83, 85, 99, 105, 107, 117, 134, 143, 151, 182]}, "(ζ, ζ, 0)": {"ζ = 0": [0, 0, 0, 39, 45, 65, 85, 95, 109, 118, 118, 143, 152, 169, 183], "ζ = 1/6*": [35, 45, 56, 63, 65, 75, 86, 96, 104, 112, 122, 137, 145, 163, 173], "ζ = 1/4*": [42, 51, 59, 66, 74, 82, 89, 96, 104, 109, 116, 129, 149, 157, 171], "ζ = 1/3*": [46, 48, 59, 70, 73, 91, 93, 98, 100, 108, 112, 124, 150, 160, 166], "ζ = 1/2": [44, 46, 59, 62, 66, 83, 85, 99, 105, 107, 117, 134, 143, 151, 182]}, "(0, 0, ζ)": {"ζ = 0": [0, 0, 0, 39, 39, 72, 85, 85, 109, 109, 120, 143, 143, 153, 194], "ζ = 3/8*": [7, 7, 11, 39, 39, 71, 85, 85, 110, 110, 120, 143, 143, 153, 194], "ζ = 3/4*": [12, 12, 21, 39, 39, 68, 84, 84, 110, 110, 121, 143, 143, 153, 194], "ζ = 9/8*": [16, 16, 29, 39, 39, 64, 83, 83, 110, 110, 122, 143, 143, 153, 194], "ζ = 3/2": [17, 17, 32, 39, 39, 62, 83, 83, 110, 110, 122, 143, 143, 152, 194]}}, "density_of_states": {"bin_width_cm-1": 10, "percent_of_modes": [0, 0, 1, 4, 10, 8, 10, 3, 9, 8, 10, 8, 3, 4, 7, 6, 2, 5, 1, 0]}, "mean_frequency_cm-1": 98, "mean_frequency_by_element_cm-1": {"Y": 133, "Bi": 72, "Te": 95}, "debye_temperature_of_the_mean_frequency_K": 188, "widest_gap_cm-1": 0, "zero_point_energy_meV_per_atom": 18.3, "vibrational_free_energy_meV_per_atom": {"50 K": 17, "100 K": 9, "200 K": -22, "298 K": -65, "600 K": -240, "1000 K": -532}, "vibrational_entropy_J_per_K_mol_atoms": {"50 K": 8.9, "100 K": 21.2, "200 K": 36.8, "298 K": 46.4, "600 K": 63.7, "1000 K": 76.4}, "isochoric_heat_capacity_J_per_K_mol_atoms": {"50 K": 13.8, "100 K": 20.8, "200 K": 23.8, "298 K": 24.4, "600 K": 24.8, "1000 K": 24.9}, "isochoric_specific_heat_at_298_K_J_per_g_K": 0.179, "mean_on_site_force_constant_N_per_m": {"Y": 103, "Bi": 80, "Te": 77}, "rms_displacement_along_one_axis_at_298_K_Å": {"Y": 0.099, "Bi": 0.116, "Te": 0.104}, "rms_displacement_along_one_axis_at_0_K_Å": {"Y": 0.042, "Bi": 0.038, "Te": 0.04}, "rms_displacement_by_axis_at_298_K_Å": {"Y": {"c": 0.108, "perpendicular to c": 0.094}, "Bi": {"c": 0.128, "perpendicular to c": 0.109}, "Te": {"c": 0.108, "perpendicular to c": 0.102}}}, "structure": {"cell": {"a": 4.367, "c": 31.336}, "sites": [["Y", "3a", 0, 0, 0], ["Bi", "3a", 0, 0, 0.2024], ["Te", "3a", 0, 0, 0.385], ["Te", "3a", 0, 0, 0.6053], ["Te", "3a", 0, 0, 0.8155]], "relaxed_in": "r²SCAN+rVV10", "starting_structure": "a calculated one from the Materials Project"}, "ground_state": {"method": "r²SCAN+rVV10", "program": "dft", "energy_above_hull_meV_per_atom": 26, "magnetic_order": "none"}, "notes_on_the_results": {"notes": ["For the interpolation, each force constant, apart from the dipoles' part, which is summed by Ewald's method, is shared among its pair's periodic images, with weights that fall as the seventh power of their distance, and the shares are then adjusted to meet Born and Huang's conditions of rotational invariance and zero stress. That leaves the modes at the superlattice's own wavevectors as they were calculated.", "The zone's boundary is listed only where a wave doubles the cell. The softest mode there has 47% of its kinetic energy on Te and 44% on Bi, and moves the atoms mostly perpendicular to c. Bi moves furthest.", "The spectrum has no gap wider than 6 cm⁻¹.", "The displacements are rough, since they rest on long waves that slide layers, chains or molecules past one another.", "The dispersion's lines are in the reciprocal axes of the conventional cell, and run from Γ up to the wave that doubles the primitive cell. A point with * is interpolated, which is least sure for the lowest branches, and can make a real mode imaginary, or an imaginary one real. At ζ = 0 the longitudinal modes have their shift for that direction. On a superlattice under 10 Å across, a low mode with * can be off by half or more, as one was in our test of HfVGe."]}, "run_times": {"this_property": ["r²SCAN+rVV10 single point, 11 runs (5 atoms, 200 k-points): 14 to 29 s each on 4 vCPUs (AMD EPYC), summing to 4.5 min.", "r²SCAN+rVV10 single point, 25 runs (10 atoms, 100 k-points): 12 to 23 s each on 16 vCPUs (AMD EPYC), summing to 6.5 min.", "r²SCAN DFPT permittivity and Born charges with their ground state (5 atoms, 144 k-points, further k-points of its own for the field's response): 56 s on 4 vCPUs (AMD EPYC).", "phonopy, phonon spectrum and thermal properties from given force constants (5 atoms): 2 s on 4 vCPUs (AMD EPYC).", "phonopy, phonon spectrum and thermal properties from given force constants (5 atoms): 4 s on 1 vCPU (Intel Xeon).", "phonopy, phonon density of states from given force constants (5 atoms): 2 s on 1 vCPU (Intel Xeon).", "phonopy, phonon dispersion from given force constants (5 atoms): 1 s on 1 vCPU (Intel Xeon).", "Together these used 2.1 vCPU-hours."]}}